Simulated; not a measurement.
{"formula": "RbSCN", "space_group": "Pnma", "property": "Bader charges", "method": {"name": "r²SCAN+rVV10, with Bader's analysis of the density", "program": "our DFT code", "known_error": "In our tests on over 100 crystals, our DFT code's and VASP's mean charges of an element differed by 0.01 e in the median, and by about 0.3 e at most, in perchlorates, where our DFT code's match a calculation with all the electrons."}, "notes": ["A Bader charge is not an oxidation state: in a salt it's usually smaller, and in an alloy it also counts how the atoms share the space.", "Our own script averages the atoms' charges, and gives any maximum of the density on a bond between two like atoms of a non-metal or metalloid to those atoms.", "The remaining notes are on the crystal's structure and ground state.", "The gap in r²SCAN+rVV10 is typically 20 to 30% too narrow, by our tests."], "values": {"mean_charges_e": {"Rb": 0.87, "C": 0.51, "N": -1.45, "S": 0.07}, "mean_basin_volumes_Å3": {"Rb": 28.4, "C": 12.7, "N": 23.1, "S": 36.0}}, "structure": {"cell": {"a": 16.014, "b": 4.728, "c": 5.887}, "sites": [["Rb", "4c", 0.1068, 0.25, 0.1136], ["C", "4c", 0.3764, 0.25, 0.1625], ["N", "4c", 0.4248, 0.25, 0.3135], ["S", "4c", 0.3097, 0.25, 0.9528]], "relaxed_in": "r²SCAN+rVV10", "starting_structure": "a calculated one, made by putting other elements into a structure from the Materials Project or the Crystallography Open Database and relaxing it with the learned potential PET-OMat"}, "ground_state": {"method": "r²SCAN+rVV10", "program": "our DFT code", "energy_above_hull_meV_per_atom": 62, "magnetic_order": "none"}, "notes_on_the_results": {"notes": ["The basins leave out 10% of the cell, where the density is under 0.001 electrons per bohr³."]}, "run_times": {"this_property": ["Our DFT code, r²SCAN+rVV10 single point with Bader charges (16 atoms, 100 k-points): 18 s on 16 vCPUs (Intel Xeon)."]}}